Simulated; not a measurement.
{"formula": "Ge2Sb2Te5", "space_group": "P-3m1", "property": "effective masses", "method": {"name": "r²SCAN+rVV10 without spin–orbit coupling or phonons, as the bare bands' conductivity masses, averaged over each edge's carriers at 300 K", "program": "The DFT code and BoltzTraP2 26.3.1"}, "notes": ["A carrier's mass is the harmonic mean over directions.", "The distance to the next band is the least at one k-point, among the states within 0.1 eV of the edge.", "Spin–orbit coupling on its heavy atoms can change the masses markedly.", "Coordinates of k are in the reciprocal axes of the conventional cell.", "The remaining notes are on the crystal's structure and ground state.", "A crystal with this formula and space group has been made, but this one began from another, predicted structure, and needn't have the same arrangement of atoms.", "Without spin–orbit coupling, a narrow gap in r²SCAN+rVV10 of a compound of Sb, Te, Hg or Tl can be too wide as well as too narrow.", "With spin–orbit coupling a gap in r²SCAN+rVV10 is usually too narrow, so it needn't be nearer the real one than the gap without."], "caution": "Some of these results are doubtful; see the notes after them.", "values": {"electron_mass_mₑ": 0.16, "electron_masses_by_direction_mₑ": {"in the ab plane": 0.12, "along c": 0.51}, "electron_density_of_states_mass_mₑ": 0.92, "effective_density_of_conduction_states_at_300_K_per_cm3": 2.2e+19, "conduction_bottom_at": "near k = (0.05, 0.05, 0)", "distance_to_the_next_conduction_band_eV": 0.0, "hole_mass_mₑ": 0.087, "hole_masses_by_direction_mₑ": {"in the ab plane": 0.06, "along c": 0.96}, "hole_density_of_states_mass_mₑ": 0.12, "effective_density_of_valence_states_at_300_K_per_cm3": 9.9e+17, "valence_top_at": "Γ", "distance_to_the_next_valence_band_eV": 0.43}, "structure": {"cell": {"a": 4.245, "c": 17.226}, "sites": [["Ge", "2d", "1/3", "2/3", 0.0992], ["Sb", "2c", 0, 0, 0.3133], ["Te", "1a", 0, 0, 0], ["Te", "2d", "1/3", "2/3", 0.4125], ["Te", "2d", "1/3", "2/3", 0.8039]], "relaxed_in": "r²SCAN+rVV10", "starting_structure": "a calculated one from the Materials Project"}, "ground_state": {"method": "r²SCAN+rVV10", "program": "dft", "energy_above_hull_meV_per_atom": 17, "magnetic_order": "none"}, "notes_on_the_results": {"notes": ["The conduction band comes within 0.02 eV of its bottom at Γ too.", "HSE06 puts a band edge in another valley, so the masses may differ from these.", "Spin–orbit coupling may invert these bands, which would make these masses false."], "on_the_method": {"known_error": "Spin–orbit coupling takes much of this crystal's gap, so these masses can be far off, which our tests don't cover."}}, "run_times": {"this_property": ["r²SCAN+rVV10 single point with band energies (9 atoms, 144 k-points, bands at 27 k-points): 23 s on 4 vCPUs (AMD EPYC).", "r²SCAN+rVV10 single point with band energies, 5 runs (9 atoms, 144 k-points): from 20 s (bands at 170 k-points) to 26 s (bands at 320 k-points) on 16 vCPUs (AMD EPYC), summing to 1.9 min.", "BoltzTraP2, band interpolation and Boltzmann transport (9 atoms, 7 bands, 692 irreducible k-points): 28 s on 4 vCPUs (AMD EPYC).", "Together these used 34 vCPU-minutes."]}}